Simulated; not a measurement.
{"formula": "Cs3Sb2Br6Cl3", "space_group": "P-3m1", "property": "effective masses", "method": {"name": "r²SCAN+rVV10 without spin–orbit coupling or phonons, as the bare bands' conductivity masses, averaged over each edge's carriers at 300 K", "program": "The DFT code and BoltzTraP2 26.3.1", "known_error": "In our tests against HSE06 with spin–orbit coupling, r²SCAN's mean masses were 8% off for the electrons of 12 semiconductors and 13% off for the holes of nine, which were mostly too light."}, "notes": ["A carrier's mass is the harmonic mean over directions.", "The distance to the next band is the least at one k-point, among the states within 0.1 eV of the edge.", "Spin–orbit coupling on its heavy atoms can change the masses markedly.", "The remaining notes are on the crystal's structure and ground state.", "The gap of a halide in r²SCAN+rVV10 is typically 25 to 35% too narrow, by our tests."], "caution": "Some of these results are doubtful; see the notes after them.", "values": {"electron_mass_mₑ": 0.43, "electron_masses_by_direction_mₑ": {"in the ab plane": 0.4, "along c": 0.49}, "electron_density_of_states_mass_mₑ": 0.55, "effective_density_of_conduction_states_at_300_K_per_cm3": 1e+19, "conduction_bottom_at": "Γ", "distance_to_the_next_conduction_band_eV": 0.35, "hole_mass_mₑ": 0.88, "hole_masses_by_direction_mₑ": {"in the ab plane": 2.0, "along c": 0.41}, "hole_density_of_states_mass_mₑ": 1.8, "effective_density_of_valence_states_at_300_K_per_cm3": 6e+19, "valence_top_at": "Γ", "distance_to_the_next_valence_band_eV": 1.33}, "structure": {"cell": {"a": 7.717, "c": 9.439}, "sites": [["Cs", "1a", 0, 0, 0], ["Cs", "2d", "1/3", "2/3", 0.3235], ["Sb", "2d", "1/3", "2/3", 0.8195], ["Br", "6i", 0.1668, 0.8332, 0.6648], ["Cl", "3e", 0.5, 0, 0]], "relaxed_in": "r²SCAN+rVV10", "starting_structure": "a calculated one, made by putting other elements into a structure from the Materials Project or the Crystallography Open Database and relaxing it with the learned potential PET-OMat"}, "ground_state": {"method": "r²SCAN+rVV10", "program": "dft", "energy_above_hull_meV_per_atom": 0, "magnetic_order": "none"}, "notes_on_the_results": {"notes": ["With spin–orbit coupling the conduction bottom is at A, so the electrons' masses may differ from these.", "The remaining notes are on the crystal's structure and ground state.", "The crystal's relaxation began in space group P321 with 14 atoms in the primitive cell, and ended within 0.03 Å of the higher symmetry of space group P-3m1."]}, "run_times": {"this_property": ["r²SCAN+rVV10 single point with band energies, 5 runs (14 atoms, 18 k-points): from 10 s (bands at 20 k-points) to 39 s (bands at 320 k-points) on 16 vCPUs, summing to 2.1 min.", "r²SCAN+rVV10 single point with band energies (14 atoms, 18 k-points, bands at 1 k-point): 10 s on 4 vCPUs (AMD EPYC).", "BoltzTraP2, band interpolation and Boltzmann transport (14 atoms, 4 bands, 291 irreducible k-points): 3 s on 4 vCPUs (AMD EPYC).", "Together these used 34 vCPU-minutes."]}}